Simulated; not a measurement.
{"formula": "AgGaSe2", "space_group": "I-42d", "property": "doping limits", "method": {"name": "r²SCAN+rVV10 supercells of the charged native defects, at one k-point, corrected for their size, and set against HSE06's band edges", "program": "VASP 6.6.1, with our DFT code for the band edges and the permittivity, and pydefect 0.10.1 for the correction", "known_error": "Where two crystals' limits differed by 0.75 eV or more, the one with the lower value had reached the higher measured carrier density in 26 of 26 p-type pairs, mostly against three oxides, and 36 of 47 n-type ones, and in wide gaps the limits can be too hopeful by 0.7 eV or more."}, "notes": ["The limits are from vacancies of Ag, Ga and Se; interstitial Ag, Ga and Se; the antisites Se on Ag, Se on Ga, Ag on Se, Ga on Se, Ga on Ag and Ag on Ga. Net charges are in brackets, with any spin. With its electrons paired, each is taken at its usual charges, or, if it has none, at growing charges of both signs, up to one that is too great for it, and beyond 4 only as far as its ions' full charges lead. Unpaired electrons are tried where one of those states has a level for them. A listed state needn't be the defect's stable one anywhere in the gap, and at a high charge may include carriers that the host traps beside it. The supercell has 48 atoms, and its images lie 10.9 Å apart. There, at one mean-value k-point, away from Γ, VASP relaxed 73 defect structures with PBEsol, and then, with r²SCAN+rVV10, each defect's best at each charge that it held. A relaxation stops, often at its first step in the second functional, once it is predicted to gain under 4 meV more in the first or 8 meV in the second, and that gain is counted. One that runs out of steps may have up to 50 meV left. The size correction (after Kumagai and Oba) uses a static permittivity of 10.4.", "A limit is the Fermi level at which the first of these native defects costs nothing, and says nothing of whether a dopant dissolves or is shallow.", "The remaining notes are on the crystal's structure and ground state.", "r²SCAN+rVV10 puts Cu's and Ag's filled d levels too high, so such a compound's gap is typically 0.6 to 1.1 eV too narrow, and can close."], "structure": {"cell": {"a": 5.989, "c": 10.916}, "sites": [["Ag", "4a", 0, 0, 0], ["Ga", "4b", 0, 0, 0.5], ["Se", "8d", 0.2813, 0.25, 0.125]], "relaxed_in": "r²SCAN+rVV10", "starting_structure": "a calculated one from the Open Quantum Materials Database"}, "values": {"host_band_gap_eV": 1.44, "p_type_limit_above_valence_band_eV": -0.25, "n_type_limit_below_conduction_band_eV": 0.42, "growth_for_these_limits": "the best for each doping"}, "ground_state": {"method": "r²SCAN+rVV10", "program": "our DFT code", "energy_above_hull_meV_per_atom": 0, "magnetic_order": "none"}, "notes_on_the_results": {"notes": ["Aligned by the mean electrostatic potential, HSE06's valence-band top lies 0.35 eV below r²SCAN+rVV10's, and its conduction-band bottom 0.27 eV above r²SCAN+rVV10's, whose gap is 0.82 eV with the supercell's settings. The chemical potentials are bounded by the crystal's competing phases, calculated in our DFT code with r²SCAN+rVV10 at 0 K. Any lower form of its own formula is ignored.", "p-type limit: −0.25 eV, counted from the valence-band top into the gap, and so inside the band. Only with the Fermi level there would Ga on Ag (2+) cost nothing. By HSE06's edges that is too near the edge to tell whether p-type doping is hindered. This is in the growth that favours p-type doping most, with chemical potentials, counted from the elements at 0 K, of −0.16 eV for Ag, −1.80 eV for Ga and −0.05 eV for Se, in equilibrium with solid Ag₉GaSe₆ from the Materials Project and solid AgSe₂ (structure by analogy). The limit depends on how stable solid AgSe₂ really is, for which only a predicted structure was used.", "In that growth, with the Fermi level at the valence-band top, the formation energies, in the order in which the donors would pin it, are 0.50 eV for Ga on Ag (2+), 0.53 eV for interstitial Ag (+), 2.23 eV for interstitial Ga (3+), 1.82 eV for the Se vacancy (2+), 2.81 eV for Ag on Se (3+), 1.13 eV for Se on Ag (+), 2.45 eV for interstitial Ga (2+, spin 1/2), 3.73 eV for Ga on Se (3+), 1.27 eV for Se on Ga (+), 1.46 eV for Ga on Ag (+, spin 1/2), 3.45 eV for Ag on Se (2+, spin 1/2), 4.07 eV for Ga on Se (2+, spin 1/2), 2.17 eV for Ag on Se (+), 2.80 eV for interstitial Ga (+), 2.90 eV for the Se vacancy (+, spin 1/2) and 3.58 eV for Ga on Se (+). Where a defect costs more at a greater charge, by these energies it never takes that charge with the Fermi level in the gap. Ga on Ag (2+) has 4 Se at 2.47 Å, where Ag had 4 Se at 2.63 Å.", "n-type limit: 0.42 eV, counted from the conduction-band bottom into the gap. With the Fermi level there, the Ag vacancy (−) costs nothing. This is in the growth that favours n-type doping most, with chemical potentials, counted from the elements at 0 K, of 0.00 eV for Ag, −1.31 eV for Ga and −0.37 eV for Se, in equilibrium with elemental Ag and solid Ag₉GaSe₆ from the Materials Project.", "In that growth, with the Fermi level at the conduction-band bottom, the formation energies, in the order in which the acceptors would pin it, are −0.42 eV for the Ag vacancy (−), 0.12 eV for Ag on Ga (2−), 0.48 eV for the Ga vacancy (3−), 0.73 eV for the Ga vacancy (2−, spin 1/2), 0.51 eV for Ag on Ga (−, spin 1/2), 1.74 eV for the Se vacancy (2−), 3.62 eV for Ag on Se (3−), 2.80 eV for interstitial Se (2−), 3.03 eV for Ag on Se (2−, spin 1/2), 1.70 eV for the Se vacancy (−, spin 1/2), 5.60 eV for Ga on Se (3−), 3.98 eV for Ga on Se (2−, spin 1/2), 2.24 eV for Ag on Se (−), 2.59 eV for interstitial Se (−, spin 1/2) and 3.18 eV for Ga on Se (−). Where a defect costs more at a greater charge, by these energies it never takes that charge with the Fermi level in the gap. Around the Ag vacancy (−), its 4 nearest Se (at first 2.63 Å away) move about 0.2 Å inwards.", "Se on Ag (3+), Se on Ag (2+), Se on Ga (3+), Se on Ga (2+), Ga on Se (5+) and Ga on Se (4+) are left out, since each doesn't hold that charge here, and takes electrons from the valence band or from distant atoms. Whether a defect holds a charge was tested only in PBEsol or r²SCAN, so a state that is left out might be held with the Fermi level between r²SCAN's band edge and HSE06's. The p-type limit lies beyond r²SCAN's own band edge, so such a state could pin the Fermi level sooner. A hole or an electron in a wide orbital that is made of a band's own states is taken to move with that band's edge from r²SCAN to HSE06. The formation energies above include that change, which is 0.35 eV for Ga on Se (2+, spin 1/2) and 0.54 eV for Ga on Se (3−).", "The remaining notes are on the crystal's structure and ground state.", "The crystal's relaxation began in space group Cc with 8 atoms in the primitive cell, and ended within 0.03 Å of the higher symmetry of space group I-42d.", "An estimate puts this formula's other structure higher. It rests on a stored DFT result in our DFT code's r²SCAN+rVV10."]}, "run_times": {"this_property": ["Our DFT code, r²SCAN single point, 2 runs (8 atoms): 10 s (60 k-points) and 26 s (200 k-points) on 4 vCPUs (AMD EPYC).", "Our DFT code, r²SCAN single point with band energies (8 atoms, 120 k-points, bands at 172 k-points): 15 s on 16 vCPUs (AMD EPYC).", "Our DFT code, r²SCAN single point with band energies, 2 runs (8 atoms): 17 s (5×5×5 k-mesh, bands at 4 k-points) and 19 s (120 k-points, bands at 5 k-points) on 4 vCPUs (AMD EPYC).", "Our DFT code, HSE06 single point with band energies (8 atoms, 75 k-points, bands at 3 k-points): 1.8 min on 16 vCPUs (AMD EPYC).", "Our DFT code, r²SCAN DFPT Γ-point phonons, permittivity and Born charges with their ground state (8 atoms, 120 k-points, further k-points of its own for the field's response): 1.8 min on 16 vCPUs (AMD EPYC).", "pydefect, finite-size charge corrections, 104 runs: 2 to 3 s each on 4 vCPUs, summing to 3.9 min.", "Its runs, timed or not, include those on the perfect crystal, and any on an element, but not those behind its hull of competing phases."]}}